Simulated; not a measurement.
{"formula": "Mg(HF2)2", "space_group": "Fddd", "property": "orbital make-up of the electronic states", "method": {"name": "r²SCAN, with Löwdin's projections of the states", "program": "our DFT code", "known_error": "In our tests on 61 crystals, our DFT code and VASP agreed within 0.05 eV on a centre and 1 point on a share nine times in ten, but another choice of orbitals often changes a share by 10 to 60% of itself, and typically moves a centre by 0.1 eV, or by 0.3 for an early metal's d and 0.7 for a metal's p."}, "notes": ["Our DFT code projects the states on free atoms' orbitals, made orthogonal by Löwdin's method, and our own script averages over energy, so counts and shares are approximate.", "A shell's centre is the mean energy of the middle 80% of its filled states, over all its element's atoms, and its marks are the means around their 10% and 90% points. Its count includes its share of the bonds, so a formally empty shell has one too.", "What a shell has below the lowest energy that is counted, as in the 2s bands of N, O and F, is left out, so its count can be short.", "Energies are from the valence-band top, and states are counted down to −12 eV. A shell may have gaps between its marks, so its centre is a mean and needn't be a level. Weight in a distant band can pull a mark far out, and the centre too.", "The shares of the highest filled and the lowest empty state are means over any states that are degenerate with them. Those within 0.3 eV can differ, since a flatter band nearby can outweigh that state.", "The remaining notes are on the crystal's structure and ground state.", "The gap of a halide in r²SCAN is typically 25 to 35% too narrow, by our tests."], "caution": "Some of these results are doubtful; see the notes after them.", "structure": {"origin_choice": 2, "cell": {"a": 5.366, "b": 9.01, "c": 9.561}, "sites": [["Mg", "8a", 0.125, 0.125, 0.125], ["H", "16g", 0.125, 0.125, 0.5055], ["F", "32h", 0.0393, 0.2953, 0.9908]], "relaxed_in": "r²SCAN", "starting_structure": "a calculated one, made by putting other elements into a structure from the Materials Project or the Crystallography Open Database and relaxing it with the learned potential PET-OMat"}, "values": {"filled_shells": {"H 1s": {"electrons_per_atom": 0.3, "centre_eV": -5.58, "lower_mark_eV": -6.2, "upper_mark_eV": -4.4}, "F 2p": {"electrons_per_atom": 5.7, "centre_eV": -1.77, "lower_mark_eV": -5.0, "upper_mark_eV": -0.4}}, "shares_within_0.3_eV_of_the_valence_band_top_percent": {"F 2p": 100}, "shares_within_0.3_eV_of_the_conduction_band_bottom_percent": {"H 1s": 19, "F 2p": 2, "the rest": 79}, "shares_of_the_highest_filled_state_percent": {"F 2p": 100}, "shares_of_the_lowest_empty_state_percent": {"H 1s": 19, "the rest": 81}}, "ground_state": {"method": "r²SCAN", "program": "our DFT code", "energy_above_hull_meV_per_atom": 44, "magnetic_order": "none"}, "notes_on_the_results": {"notes": ["The rest of the states lies in shells that aren't named, such as most elements' outer s, or in no orbital, as between the atoms. At the conduction-band bottom it is so large that the named shells are a poor description. Most metals' empty p shells aren't projected on, so their neighbours' counts and shares take in part of that weight."]}, "run_times": {"this_property": ["Our DFT code, r²SCAN single point with density of states (14 atoms, 6×6×6 k-mesh, 14×14×14 k-mesh for the density of states): 20 s on 16 vCPUs (Intel Xeon)."]}}